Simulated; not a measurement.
{"subject": "Diffusion of one Mg adatom on Au(100)", "series": ["Adatoms on Au(100), in which the adatom changes", "Mg adatoms on metals' fcc (100) faces, in which the substrate's metal changes"], "substrate": "The cell has Au₈₀ and one adatom, in 11.60 × 11.60 Å at 90°, and is 23.7 Å high. It was cut from the fcc crystal (a = 4.101 Å in r²SCAN+rVV10), with close-packed rows along x, and its lowest 32 atoms are held. The clean slab was relaxed in each semilocal method, also from one random shake, which found nothing lower by over 0.02 eV. No other reconstruction was tried, whatever the real face does.", "method": {"r²SCAN+rVV10": "Plane-wave PAW in the DFT code, with a cutoff of 450 eV (the middle of a smooth one), 3 × 3 k-points centred on Γ, Gaussian smearing of 0.15 eV extrapolated to zero, and a dipole correction. Sites and saddles were run without spin, unless a test of each found a lower magnetic state. Each site and saddle is converged to 0.03 eV/Å on DFT's own forces, and each saddle's DFT curvature along its path is negative or nearly zero, unless a doubt says otherwise. Forces had an SCF tolerance of 1e-6 eV an atom, which is looser than the default. Each energy had the default, and the program's search for lower electronic states.", "PBEsol": "Converged in the same way at its own lattice constant (-0.4%), with a cutoff of 420 eV. Its points began at r²SCAN+rVV10's, and it had no search of its own for other sites or paths.", "RPBE": "Converged in the same way at its own lattice constant (+2.4%), with a cutoff of 420 eV. Its points began at r²SCAN+rVV10's, and it had no search of its own for other sites or paths.", "search": "The learned potential PET-MAD-S v1.6.0 and then PET-OMAD-S v1.0.0, corrected to this case's 16 r²SCAN+rVV10 points, proposed the structures. From 5 unlike places it found 1 site and traced 1 path between sites, and 2 exchanges with one surface atom, of which DFT followed the lowest if it came within about 0.6 eV of the hops. Every energy here is DFT's, but which sites a saddle joins, and the stability of each point in other directions, rest on that corrected potential.", "left_out": "The energies have no zero-point or thermal part, and no spin–orbit coupling. The cell is neutral, and the surface has no defects but those named."}, "known_errors": ["Against 87 measured barriers on flat faces, mostly of metals, r²SCAN+rVV10's median error is 26% (0.08 eV), more often too high than too low, which misses our mark of 20%. Between cases that share an adatom or a substrate and differ by over 0.1 eV, it has the right order in 169 of 186 pairs, with a mean error of 47% of the mean difference. The measurements have errors too, and those of different laboratories sometimes differ severalfold. On the 67 that all three have, the median errors are 25% in r²SCAN+rVV10, 26% in PBEsol and 19% in RPBE.", "Against 26 measured adsorption energies of metal atoms, nearly all on metals, r²SCAN+rVV10's median error is 26% (0.53 eV; always guessing the measured median gives 15%), and it binds too strongly in 21. That misses our mark of 10%.", "A harder search from other starts, begun on another potential, was made for 24 random cases of this sort. It changed none of 31 barriers by over 0.03 eV, and 2 more had a value in only one of the searches. Rearranged structures are only met by chance, and it met one over 0.1 eV below the usual search's lowest in 1 of those cases. In one its lowest site was 1.6 eV (20%) higher.", "In 15 random cases on flat metals, two more layers with a finer k-mesh and more vacuum changed barriers by a mean of 0.01 eV (2% of their mean size) and at most 0.03 eV, and adsorption energies by a mean of 0.04 eV (1% or less of their mean size) and at most 0.14 eV. In 1 case the larger cell gave no barrier. In one more the two cells' lowest sites were unlike structures, 2.8 eV apart.", "In 11 random cases on flat metals, a wider cell changed barriers by a mean of 0.01 eV (3% of their mean size) and at most 0.07 eV, and adsorption energies by a mean of 0.04 eV (1% of their mean size) and at most 0.11 eV. In one more the two cells' lowest sites were unlike structures, 1.1 eV apart."], "meanings": "An adsorption energy is from the clean slab and the free atom, and is negative where the atom binds. A barrier for hopping is the highest saddle on the lowest route that was found from the adatom's lowest site to a copy of it, less that site's energy. A structure counts as rearranged, and not as a site, if an atom of the slab has left its place, or if the adatom lies over 2 Å below where it would touch the slab from above (by covalent radii). In an exchange the adatom takes a surface atom's place, and that atom becomes the adatom. Its barrier also counts from the lowest site.", "energies_eV": {"barrier for hopping, in the easiest direction": {"r²SCAN+rVV10": 0.689, "PBEsol": 0.677, "RPBE": 0.636}, "barrier for exchange with a surface atom": {"r²SCAN+rVV10": 0.296, "PBEsol": 0.367, "RPBE": 0.115}, "adsorption energy": {"r²SCAN+rVV10": -2.766, "PBEsol": -2.692, "RPBE": -2.034}}, "agreement_between_methods": ["The barrier for hopping spans 0.053 eV among these 3 methods, or 8% of their mean size.", "The adsorption energy spans 0.732 eV among these 3 methods, or 29% of their mean size.", "Of the easiest hop and exchange, exchange is lower in r²SCAN+rVV10, PBEsol and RPBE.", "They agree on the sign of each energy that more than one of them gives."], "rates_per_second": {"about": "At 25, 100, 250 and 400 °C, for crossing one copy of that saddle from the site that its barrier counts from, by transition-state theory with no tunnelling or recrossing. Every method takes r²SCAN+rVV10's prefactors, which treat the adatom alone, on a held slab, as a quantum harmonic oscillator. The prefactors haven't been checked against measurements, and an error of 0.1 eV in a barrier changes a rate 49-fold at 25 °C and 5.6-fold at 400 °C.", "hopping, in the easiest direction": {"prefactor": "6.2e12, 6.2e12, 6.1e12, 6.1e12 (from vibrations of 6.2, 6.2 and 6.9 THz at the site, and 6.1 and 7.4 THz across the saddle)", "r²SCAN+rVV10": "1.4e1, 3.0e3, 1.4e6, 4.2e7", "PBEsol": "2.2e1, 4.4e3, 1.8e6, 5.2e7", "RPBE": "1.1e2, 1.6e4, 4.5e6, 1.0e8", "fastest_over_slowest": "7.9, 5.2, 3.2, 2.5"}, "exchange with a surface atom": {"prefactor": "6.2e12, 6.2e12, 6.1e12, 6.1e12 (assumed to be that for hopping in the easiest direction, so these rates may be tenfold off or more)", "note": "The barrier is under 3 kT from 250 °C in RPBE. The motion is then no longer by separate hops, and the rate is only a scale.", "r²SCAN+rVV10": "6.2e7, 6.2e8, 8.6e9, 3.7e10", "PBEsol": "3.9e6, 6.8e7, 1.8e9, 1.1e10", "RPBE": "7.1e10, 1.7e11, 4.7e11, 8.3e11", "fastest_over_slowest": "1.8e4, 2.5e3, 2.7e2, 77"}}, "routes_in_r²SCAN+rVV10": {"barrier for hopping, in the easiest direction": "Routes of this height span the whole plane. On the corrected potential one of them has 1 move, of 2.9 Å, and advances by (0.0, -2.9) Å.", "barrier for exchange with a surface atom": "On the corrected potential the Au atom that is pushed out ends 4.1 Å from where the adatom was."}, "sites_and_saddles_in_r²SCAN+rVV10": {"lowest site": {"place": "a fourfold hollow", "nearest_neighbours_A": "4 Au at 2.63", "height_over_the_clean_slab's_outermost_atom_A": 1.57, "most_displaced_atom_of_the_slab": "Au, by 0.12 Å", "adatom's_Bader_charge_e": 1.45, "adatom's_Hirshfeld_moment_muB": 0.0, "change_in_the_work_function_eV": -0.61, "atoms_around_the_adatom_A": "Mg 0.00 0.00 0.00; Au 1.52 1.52 -1.51; Au -1.52 -1.52 -1.51; Au -1.52 1.52 -1.51; Au 1.52 -1.52 -1.51; Au 0.00 0.00 -3.58"}, "saddle of the hop": {"energy_over_the_lowest_site_eV": 0.689, "place": "a bridge", "nearest_neighbours_A": "2 Au at 2.52", "height_over_the_clean_slab's_outermost_atom_A": 1.95, "most_displaced_atom_of_the_slab": "Au, by 0.18 Å", "adatom's_Bader_charge_e": 1.22, "adatom's_Hirshfeld_moment_muB": 0.0, "change_in_the_work_function_eV": -0.69, "adatom's_rough_share_of_the_motion_along_the_path": 0.92, "atoms_around_the_adatom_A": "Mg 0.00 0.00 0.00; Au -1.63 0.00 -1.93; Au 1.63 0.00 -1.93; Au 1.45 -2.86 -1.92; Au 1.45 2.87 -1.92; Au -1.46 -2.86 -1.92; Au -1.46 2.87 -1.92"}, "saddle of the exchange": {"energy_over_the_lowest_site_eV": 0.296, "nearest_neighbours_A": "1 Au at 2.56, 2 Au at 2.59, 1 Au at 2.77", "height_over_the_clean_slab's_outermost_atom_A": 1.17, "most_displaced_atom_of_the_slab": "Au, by 1.23 Å, with its neighbours 1 Mg at 2.56, 2 Au at 2.64, 1 Au at 2.86 Å", "adatom's_Bader_charge_e": 1.51, "adatom's_Hirshfeld_moment_muB": 0.0, "change_in_the_work_function_eV": -0.34, "adatom's_rough_share_of_the_motion_along_the_path": 0.26, "atoms_around_the_adatom_A": "Mg 0.00 0.00 0.00; Au -1.78 -1.77 -0.49; Au 1.97 -1.18 -1.19; Au -1.19 1.97 -1.18; Au 1.79 1.79 -1.13; Au 0.33 0.33 -3.12; Au 0.38 -2.51 -3.14; Au -2.51 0.38 -3.14"}, "end of the exchange": {"nearest_neighbours_A": "1 Au at 2.62, 1 Au at 2.82, 2 Au at 2.85, 2 Au at 2.88, 1 Au at 3.01, 2 Au at 3.10", "height_over_the_clean_slab's_outermost_atom_A": 0.1, "most_displaced_atom_of_the_slab": "Au, by 2.58 Å, with its neighbours 1 Mg at 2.62, 2 Au at 2.71, 1 Au at 2.75 Å", "place": "in the place of the atom that it pushed out", "adatom's_Bader_charge_e": 1.62, "adatom's_Hirshfeld_moment_muB": 0.0, "change_in_the_work_function_eV": -0.14, "atoms_around_the_adatom_A": "Mg 0.00 0.00 0.00; Au -1.50 -1.51 1.53; Au 1.34 1.34 -2.10; Au -0.09 2.84 -0.13; Au 2.84 -0.09 -0.13; Au -1.52 1.30 -2.07; Au 1.30 -1.52 -2.07; Au -1.53 -1.54 -2.09; Au -3.10 0.01 -0.05; Au 0.01 -3.10 -0.05; Au 2.80 2.80 -0.11; Au -2.98 2.84 -0.11; Au 2.84 -2.98 -0.11; Au -0.09 -0.09 -4.18"}}, "clean_surface": {"work_function_eV": {"r²SCAN+rVV10": 5.12, "PBEsol": 5.16, "RPBE": 4.89}, "top_layer's_d_band_centre_from_the_Fermi_level_eV": {"r²SCAN+rVV10": {"Au": -3.55}}}, "free_atom": {"moment_muB": {"r²SCAN+rVV10": 0.0, "PBEsol": 0.0, "RPBE": 0.0}}, "run_times": ["r²SCAN+rVV10 relaxation of a bulk metal in the DFT code (1 atoms): 8 s on 8 vCPUs (AMD EPYC).", "r²SCAN+rVV10 relaxation of a clean slab (80 atoms): 464 s on 16 vCPUs (AMD EPYC).", "search for sites and paths on the learned potential PET-MAD-S v1.6.0 (81 atoms): 109 s on 8 vCPUs (Intel Xeon).", "r²SCAN+rVV10 single points that steer the search in the DFT code, 3 runs (81 atoms): 14 to 20 s each on one H100.", "search for sites and paths on the learned potential PET-OMAD-S v1.0.0, corrected to the DFT points so far, 2 runs (81 atoms): 127 to 197 s each on 8 vCPUs (AMD EPYC, Intel Xeon).", "r²SCAN+rVV10 points that settle a minimum, and its search for lower states, in the DFT code, 2 runs (81 atoms): 43 to 47 s each on one H100.", "r²SCAN+rVV10 points that settle a saddle, and its search for lower states, in the DFT code, 2 runs (81 atoms): 42 to 67 s each on one H100.", "r²SCAN+rVV10 single point of a clean slab, with the search for lower states, in the DFT code (80 atoms): 709 s on 16 vCPUs (Intel Xeon).", "r²SCAN+rVV10 states of a free atom in the DFT code (1 atoms): 36 s on 8 vCPUs (AMD EPYC).", "r²SCAN+rVV10 single points for the adatom's vibrations in the DFT code, 2 runs (81 atoms): 23 to 26 s each on one H100.", "PBEsol relaxation of a bulk metal in the DFT code (1 atoms): 7 s on 8 vCPUs (AMD EPYC).", "PBEsol relaxation of a clean slab, 2 runs (80 atoms): 29 to 380 s each on 16 vCPUs (AMD EPYC, Intel Xeon).", "PBEsol single point of a clean slab, with the search for lower states, in the DFT code (80 atoms): 315 s on 16 vCPUs (Intel Xeon).", "PBEsol states of a free atom in the DFT code (1 atoms): 6 s on 8 vCPUs (AMD EPYC).", "PBEsol points that settle a minimum, and its search for lower states, in the DFT code (81 atoms): 31 s on one H100.", "PBEsol points that settle a saddle, and its search for lower states, in the DFT code, 2 runs (81 atoms): 29 to 30 s each on one H100.", "RPBE relaxation of a bulk metal in the DFT code (1 atoms): 7 s on 8 vCPUs (AMD EPYC).", "RPBE relaxation of a clean slab, 2 runs (80 atoms): 28 to 1,158 s each on 16 vCPUs (AMD EPYC, Intel Xeon).", "RPBE single point of a clean slab, with the search for lower states, in the DFT code (80 atoms): 595 s on 16 vCPUs (Intel Xeon).", "RPBE states of a free atom in the DFT code (1 atoms): 7 s on 8 vCPUs (AMD EPYC).", "RPBE points that settle a minimum, and its search for lower states, in the DFT code (81 atoms): 44 s on one H100.", "RPBE points that settle a saddle, and its search for lower states, in the DFT code, 2 runs (81 atoms): 35 to 42 s each on one H100."]}